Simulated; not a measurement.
{"formula": "Ag2CuAsS4", "space_group": "I-4", "property": "Raman spectrum", "method": {"name": "harmonic modes at Γ, from force constants, Born charges and Raman tensors by perturbation theory in r²SCAN, with Placzek's formula for a powder's areas at 532 nm and 300 K, off resonance", "program": "The DFT code, with our own scripts for the modes, their symmetries and their areas", "known_error": "In our tests on 40 insulators, half of 110 measured Raman lines were met within 1.4%, and nine in ten within 7%."}, "notes": ["Strongest means of largest area. Widths aren't calculated, and a narrow line may stand taller.", "Only a few kinds of bond are examined in naming a mode's motion, so it may also stretch others.", "The remaining notes are on the crystal's structure and ground state.", "r²SCAN puts Cu's and Ag's filled d levels too high, so such a compound's gap is typically 0.6 to 1.1 eV too narrow, and can close."], "caution": "Some of these results are doubtful; see the notes after them.", "structure": {"cell": {"a": 5.696, "c": 10.343}, "sites": [["Ag", "2a", 0, 0, 0], ["Ag", "2c", 0, 0.5, 0.25], ["Cu", "2b", 0, 0, 0.5], ["As", "2d", 0, 0.5, 0.75], ["S", "8g", 0.2045, 0.7426, 0.6251]], "relaxed_in": "r²SCAN", "starting_structure": "a calculated one from the Alexandria database"}, "values": {"lines_allowed_by_symmetry": 15, "strongest_line_cm-1": null, "strongest_line_percent_of_area": null, "strongest_line_efficiency_1e-9_per_cm_per_sr": null, "total_efficiency_1e-9_per_cm_per_sr": null, "lines": [{"frequency_cm-1": 20, "symmetry": "E", "area_percent_of_strongest": null, "kinetic_energy_and_motion": "Ag 76%, S 15%"}, {"frequency_cm-1": 51, "symmetry": "B", "area_percent_of_strongest": null, "kinetic_energy_and_motion": "Ag 79%, Cu 15%"}, {"frequency_cm-1": 62, "symmetry": "B", "area_percent_of_strongest": null, "kinetic_energy_and_motion": "Ag 60%, Cu 15%, As 15%"}, {"frequency_cm-1": 86, "symmetry": "E", "area_percent_of_strongest": null, "kinetic_energy_and_motion": "Ag 38%, Cu 37%"}, {"frequency_cm-1": 133, "symmetry": "E", "area_percent_of_strongest": null, "kinetic_energy_and_motion": "Ag 27%, Cu 27%, As 25%"}, {"frequency_cm-1": 149, "symmetry": "B", "area_percent_of_strongest": null, "kinetic_energy_and_motion": "Cu 48%, S 23%, As 19%"}, {"frequency_cm-1": 214, "symmetry": "E", "area_percent_of_strongest": null, "kinetic_energy_and_motion": "S 82%"}, {"frequency_cm-1": 218, "symmetry": "B", "area_percent_of_strongest": null, "kinetic_energy_and_motion": "S 79%, As 16%"}, {"frequency_cm-1": 234, "symmetry": "A", "area_percent_of_strongest": null, "kinetic_energy_and_motion": "S 100%"}, {"frequency_cm-1": 251, "symmetry": "E", "area_percent_of_strongest": null, "kinetic_energy_and_motion": "S 75%; stretches Cu–S"}, {"frequency_cm-1": 266, "symmetry": "A", "area_percent_of_strongest": null, "kinetic_energy_and_motion": "S 100%"}, {"frequency_cm-1": 292, "symmetry": "B", "area_percent_of_strongest": null, "kinetic_energy_and_motion": "S 89%; stretches Cu–S"}, {"frequency_cm-1": 327, "symmetry": "A", "area_percent_of_strongest": null, "kinetic_energy_and_motion": "S 100%; stretches As–S"}, {"frequency_cm-1": 347, "symmetry": "E", "area_percent_of_strongest": null, "kinetic_energy_and_motion": "S 69%, As 31%; stretches As–S"}, {"frequency_cm-1": 350, "symmetry": "B", "area_percent_of_strongest": null, "kinetic_energy_and_motion": "S 67%, As 32%; stretches As–S"}], "optical_modes_by_where_symmetry_allows_them": {"Raman": "3A", "Raman and infrared": "6B + 6E"}, "mean_electronic_permittivity": 9.96}, "ground_state": {"method": "r²SCAN", "program": "dft", "energy_above_hull_meV_per_atom": 13, "magnetic_order": "none"}, "notes_on_the_results": {"notes": ["In r²SCAN the least direct gap is only 0.60 eV, under our limit of 0.7 eV, below which a response of third order depends strongly on the gap, and may not be converged. So the lines' areas are unsettled, and nothing that rests on them counts as a value.", "Its lines under 50 cm⁻¹ aren't counted among the strongest, in the shares or in the efficiencies. They lie close to the laser's own line, and their areas go nearly as the inverse square of an unsure frequency. As calculated, and in percent of the strongest line above 50 cm⁻¹, the area is 6 at 20 cm⁻¹.", "By the unsettled areas, the line of largest area above 50 cm⁻¹, at 327 cm⁻¹ and of symmetry A, has an efficiency of 166235 × 10⁻⁹ per cm and steradian, and 69% of the area of all the transverse lines above 50 cm⁻¹. Together, they have 242326 × 10⁻⁹ per cm and steradian.", "In the vibration at 327 cm⁻¹, with the largest move of an atom taken as 0.1 Å, the first-order changes of length include +0.10 Å for As–S (2.22 Å long), −0.06 Å for Cu–S (2.28 Å long) and −0.03 to −0.02 Å for Ag–S (2.53 to 2.58 Å long).", "With a least direct gap of only 0.60 eV in r²SCAN, the Raman strengths are rough, and in our test a gap of 1.2 eV gave ZnO the wrong strongest line. They grow fast as a gap narrows, so any error in the gap shows in them, and a laser of 2.33 eV that is near the real gap, or above it, gives other strengths, by resonance.", "Polar modes are given at their transverse frequencies, with only the Raman area that is scattered within about 15 cm⁻¹ of those. Their longitudinal and oblique waves scatter at other frequencies, up to 363 cm⁻¹, and are left out of the lines, the total and the shares.", "A separate calculation of its harmonic spectrum, by frozen waves, found no imaginary mode at its own wavevectors."]}, "run_times": {"this_property": ["r²SCAN DFPT Γ-point phonons, permittivity and Born charges with their ground state (8 atoms, 245 k-points, 9×9×9 k-mesh for the density and further k-points of its own for the field's response): 98 s on 16 vCPUs (AMD EPYC).", "r²SCAN DFPT Raman tensors and χ⁽²⁾ with their ground state (8 atoms, 4×4×4 k-mesh, 14×14×14 k-mesh for the density and further k-points of its own for the field's response): 21 min on 16 vCPUs (AMD EPYC).", "Together these used 6.0 vCPU-hours."]}}